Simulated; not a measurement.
{"material": "amorphous SiO₂/largely crystalline HfO₂ with an oxide layer of 50% Ba and 50% W", "family": "dipole layers between amorphous silica and largely crystalline hafnia", "design": {"dopant": "Ba", "codopant": "W", "share": 50}, "added_cations_1e14_per_cm2": {"Ba": 3.63, "W": 3.63}, "method": "Learned potentials made this structure. NEP89 quenched the two films, and PET-MAD relaxed them, and then, with every mass set to 25 u, melted the middle of the stack at 5000 K, held it at 3200 K for 4.5 ps, cooled it to 1400 K in 9 ps and then to 100 K, and relaxed it. r²SCAN at 500 eV (PAW, Γ point, dipole correction) then relaxed it for up to 12 steps, towards 0.12 eV/Å. Atoms tagged 0 stayed where the potentials put them, and those tagged 2 moved as one body. The undoped stacks' and crystalline oxides' values were calculated beforehand in the DFT code, with the same PAW files. A threshold shift is the vacuum step of a blank, which is the same stack with a layer of HfO₂, less this stack's.", "check_against_measurements": "This method missed its check: for six elements, differences between mean shifts were 0.32 V off, where 0.25 was allowed and predicting no change gives 0.44. That supports a large change's direction, and not its size. The other quantities are unchecked. No measured shift was compared for Ba. No measured shift was compared for W.", "limits": "There is no silicon channel, gate metal or fixed charge, and the layer was put at the interface by hand. The potentials have no explicit long-range electrostatics. PET-MAD's energies favour large dipoles more than r²SCAN's do, so it probably exaggerates differences between layers. The slab's free faces can set its gap. The melt's height is fixed by an assumed volume for each oxide, which the added thickness mostly repeats.", "note": "This is one small glass. Its step scatters from glass to glass by 0.6 to 1.2 V, depending on the layer, so only the mean of many is a prediction. A state's shares are as the DFT code divides it among the atoms, and another division would give other shares.", "zero_of_the_shifts": "The blank only adds HfO₂ to HfO₂, which should shift nothing, yet its vacuum step lies 0.26 ± 0.05 V from that of the stack with no layer, for an unknown cause. So the zero of these shifts is unsure by about that much, and those from the blank were mostly more negative than the measured ones.", "threshold_shift_of_all_cells_V": {"mean": -0.804, "standard_error": 0.086, "cells": 128, "mean_from_the_stack_with_no_layer": -0.54}, "r2SCAN": {"vacuum_step_hafnia_less_silica_eV": -0.869, "slab_gap_eV": 2.953, "highest_filled_state_shares": {"Si": 0.0, "O": 0.94, "Hf": 0.06, "Ba": 0.0, "W": 0.0}, "lowest_empty_state_shares": {"Si": 0.0, "O": 0.38, "Hf": 0.02, "Ba": 0.03, "W": 0.56}, "threshold_shift_V": -0.291, "largest_force_left_eV_per_angstrom": 0.271, "dopants": {"Ba": {"effective_coordination_number": 6.27, "oxygen_bond_angstrom": 2.774, "share_of_its_oxygens_on_Si": 0.36, "share_of_its_oxygens_on_Hf": 0.36}, "W": {"effective_coordination_number": 4.49, "oxygen_bond_angstrom": 1.83, "share_of_its_oxygens_on_Si": 0.16, "share_of_its_oxygens_on_Hf": 0.47}}, "Si_O_Si_bridges": 45, "oxygens_on_one_Si": 7, "O_O_bonds": 0}, "structure_from_the_learned_potentials": {"cell_angstrom": [10.5, 10.5, 31.0], "elements": "Si Si O O Si O Si O Si Si O O O O O O Si O O Si O O Si O O O O O Si O O O O Si O O Si Si O O Si O Si Si O O Si Si O O O O O O Si O O O O O O O Si O O Si O Si Si O O Si O O O O O O Hf O Hf O O O Hf O O O O O O O Hf O O Hf O O O Hf O Hf Hf Hf Hf O Hf O Hf Hf O Hf O O O O O Hf O O Hf Hf O O Hf Hf O O O O O O O O O Hf Hf O O O Hf O Hf Hf Ba O O O O O Ba O O O O O O O W O O O Ba Ba W W O W", "tags": "010100001110000111011110010011111110011000011100010101100011100111101110222111122111211111221222111121221221211221212112212121111211122211211112111111111111111111111111", "positions_angstrom": [[4.026, 0.804, 6.387], [8.118, 4.594, 11.348], [7.85, 9.579, 5.541], [8.068, 5.647, 10.086], [6.425, 9.243, 6.299], [7.815, 1.216, 8.755], [9.622, 6.257, 6.216], [5.628, 2.714, 9.034], [4.922, 7.836, 10.994], [2.582, 2.172, 11.159], [1.464, 5.746, 11.871], [0.784, 2.546, 5.696], [5.471, 4.987, 5.747], [0.204, 5.222, 5.516], [9.85, 6.064, 7.835], [6.112, 7.533, 9.945], [6.865, 2.031, 9.839], [1.737, 9.81, 9.617], [6.724, 6.075, 7.808], [6.641, 6.097, 9.4], [0.119, 4.316, 9.971], [3.507, 3.596, 10.564], [0.576, 4.399, 11.516], [9.876, 7.841, 5.869], [8.093, 5.905, 5.707], [4.585, 9.415, 11.073], [2.8, 4.302, 5.635], [1.184, 4.244, 7.709], [6.909, 6.864, 12.985], [6.26, 0.942, 10.859], [1.352, 6.502, 9.403], [2.146, 1.893, 9.61], [0.412, 2.919, 17.143], [4.571, 3.916, 9.384], [5.55, 5.065, 9.977], [3.598, 0.368, 7.92], [8.024, 10.09, 8.664], [2.039, 6.908, 10.813], [5.408, 7.297, 12.466], [4.524, 2.376, 6.231], [1.084, 0.961, 5.999], [5.212, 10.276, 5.915], [9.383, 9.387, 6.111], [8.583, 9.306, 11.691], [9.576, 4.445, 12.193], [3.9, 1.438, 11.813], [1.238, 4.073, 6.097], [2.177, 0.593, 8.709], [4.113, 4.438, 7.888], [5.6, 10.474, 13.24], [6.049, 7.687, 5.9], [3.642, 6.9, 10.632], [2.629, 0.649, 5.518], [8.095, 9.466, 10.151], [10.306, 1.599, 17.893], [6.734, 9.429, 7.901], [9.28, 9.691, 7.716], [1.032, 0.646, 7.587], [7.692, 3.131, 10.764], [1.46, 3.138, 12.028], [1.827, 8.29, 11.628], [10.432, 10.447, 5.418], [4.257, 4.004, 6.33], [8.19, 10.456, 12.742], [7.203, 5.315, 12.482], [1.226, 9.759, 11.166], [10.185, 9.418, 11.543], [0.467, 5.274, 8.729], [5.068, 0.331, 11.756], [8.068, 7.848, 12.301], [1.557, 0.703, 11.795], [6.55, 6.152, 6.214], [5.474, 9.831, 24.77], [7.94, 8.412, 23.428], [2.924, 9.954, 24.884], [8.056, 9.389, 15.2], [2.575, 5.998, 17.273], [0.226, 1.189, 22.909], [7.762, 3.189, 19.829], [10.447, 9.982, 24.927], [9.776, 1.408, 24.574], [3.232, 3.271, 16.98], [0.206, 8.201, 22.871], [3.761, 3.014, 21.564], [9.543, 4.745, 24.441], [6.921, 6.886, 14.564], [5.499, 10.101, 18.682], [6.786, 4.971, 20.331], [8.603, 2.482, 21.382], [0.156, 4.909, 22.793], [3.035, 6.612, 24.811], [7.964, 4.56, 23.257], [0.246, 4.659, 20.69], [0.539, 3.071, 24.72], [8.409, 6.437, 24.902], [6.695, 10.016, 23.201], [3.83, 5.798, 19.994], [0.914, 2.922, 21.253], [5.377, 5.126, 22.738], [10.02, 8.932, 17.645], [5.504, 1.356, 22.965], [2.346, 10.294, 19.49], [4.179, 8.294, 24.322], [1.869, 3.067, 23.195], [5.172, 8.804, 20.417], [2.692, 8.321, 22.908], [1.58, 10.018, 23.277], [5.812, 2.665, 19.975], [4.231, 1.108, 24.575], [9.974, 1.052, 20.838], [0.36, 7.656, 19.104], [9.601, 8.087, 24.479], [0.349, 6.497, 24.783], [5.453, 8.156, 22.531], [2.769, 4.859, 22.967], [6.261, 10.318, 21.226], [5.756, 1.798, 25.582], [2.254, 6.712, 19.187], [6.665, 5.418, 17.567], [8.626, 3.017, 25.283], [6.905, 6.386, 23.384], [7.862, 6.41, 19.231], [8.014, 0.927, 23.853], [1.292, 4.705, 15.404], [4.298, 4.995, 24.476], [4.887, 4.496, 20.867], [9.526, 9.83, 19.354], [3.679, 10.137, 21.078], [1.312, 6.39, 21.081], [3.455, 3.072, 24.645], [1.11, 10.004, 21.12], [8.632, 7.039, 20.966], [3.41, 0.107, 16.65], [5.527, 6.824, 24.758], [2.709, 1.203, 23.053], [1.662, 6.522, 23.213], [4.688, 1.35, 21.029], [9.005, 10.059, 21.715], [5.987, 4.35, 25.262], [10.007, 0.424, 16.837], [4.872, 1.067, 17.601], [6.272, 7.554, 19.375], [9.967, 8.504, 20.874], [6.816, 2.865, 24.343], [3.415, 5.851, 14.18], [5.332, 4.44, 15.165], [3.396, 8.159, 15.365], [5.89, 0.241, 15.893], [3.575, 1.364, 19.168], [8.995, 1.954, 18.816], [5.941, 8.137, 16.753], [1.711, 10.392, 14.57], [1.35, 4.686, 18.951], [8.234, 4.207, 15.603], [0.832, 1.199, 19.112], [3.356, 8.395, 19.356], [1.576, 9.45, 17.771], [0.599, 8.289, 15.892], [1.813, 4.262, 17.092], [7.819, 1.728, 14.654], [9.144, 4.696, 19.461], [8.592, 7.465, 17.576], [10.348, 1.491, 13.931], [9.447, 6.457, 15.035], [7.06, 0.168, 14.486], [2.194, 9.372, 15.905], [6.313, 2.612, 17.251], [6.633, 4.136, 16.317]]}, "structure_after_r2SCAN": {"cell_angstrom": [10.5, 10.5, 31.0], "elements": "Si Si O O Si O Si O Si Si O O O O O O Si O O Si O O Si O O O O O Si O O O O Si O O Si Si O O Si O Si Si O O Si Si O O O O O O Si O O O O O O O Si O O Si O Si Si O O Si O O O O O O Hf O Hf O O O Hf O O O O O O O Hf O O Hf O O O Hf O Hf Hf Hf Hf O Hf O Hf Hf O Hf O O O O O Hf O O Hf Hf O O Hf Hf O O O O O O O O O Hf Hf O O O Hf O Hf Hf Ba O O O O O Ba O O O O O O O W O O O Ba Ba W W O W", "tags": "010100001110000111011110010011111110011000011100010101100011100111101110222111122111211111221222111121221221211221212112212121111211122211211112111111111111111111111111", "positions_angstrom": [[4.026, 0.804, 6.387], [8.142, 4.588, 11.271], [7.85, 9.579, 5.541], [8.081, 5.658, 10.028], [6.425, 9.243, 6.299], [7.815, 1.216, 8.755], [9.622, 6.257, 6.216], [5.628, 2.714, 9.034], [4.935, 7.868, 11.029], [2.599, 2.16, 11.154], [1.446, 5.726, 11.876], [0.784, 2.546, 5.696], [5.471, 4.987, 5.747], [0.204, 5.222, 5.516], [9.85, 6.064, 7.835], [6.084, 7.547, 9.934], [6.865, 2.027, 9.829], [1.791, 9.802, 9.616], [6.724, 6.075, 7.808], [6.629, 6.112, 9.396], [0.113, 4.298, 9.952], [3.506, 3.601, 10.545], [0.584, 4.38, 11.492], [9.876, 7.841, 5.869], [8.093, 5.905, 5.707], [4.603, 9.445, 11.164], [2.8, 4.302, 5.635], [1.184, 4.244, 7.709], [7.021, 6.853, 12.901], [6.261, 0.944, 10.848], [1.381, 6.474, 9.419], [2.154, 1.892, 9.605], [1.082, 2.273, 16.893], [4.58, 3.921, 9.379], [5.548, 5.072, 9.979], [3.598, 0.368, 7.92], [8.024, 10.09, 8.664], [2.046, 6.89, 10.849], [5.523, 7.344, 12.465], [4.524, 2.376, 6.231], [1.084, 0.961, 5.999], [5.212, 10.276, 5.915], [9.383, 9.387, 6.111], [8.643, 9.3, 11.625], [9.578, 4.485, 12.148], [3.944, 1.508, 11.855], [1.238, 4.073, 6.097], [2.177, 0.593, 8.709], [4.113, 4.438, 7.888], [5.676, 10.619, 13.299], [6.049, 7.687, 5.9], [3.656, 6.912, 10.716], [2.629, 0.649, 5.518], [8.098, 9.416, 10.114], [10.835, 1.042, 17.683], [6.734, 9.429, 7.901], [9.28, 9.691, 7.716], [1.032, 0.646, 7.587], [7.722, 3.125, 10.715], [1.463, 3.122, 12.0], [1.794, 8.276, 11.633], [10.432, 10.447, 5.418], [4.257, 4.004, 6.33], [8.171, 10.459, 12.62], [7.181, 5.301, 12.365], [1.278, 9.763, 11.162], [10.218, 9.496, 11.473], [0.467, 5.274, 8.729], [5.098, 0.379, 11.812], [8.203, 7.814, 12.243], [1.645, 0.698, 11.791], [6.55, 6.152, 6.214], [5.837, 9.25, 24.498], [8.303, 7.831, 23.155], [3.287, 9.374, 24.611], [8.22, 9.262, 14.946], [3.148, 5.408, 17.029], [0.567, 0.646, 22.62], [8.06, 2.613, 19.279], [10.81, 9.401, 24.654], [10.139, 0.827, 24.301], [3.956, 2.717, 17.042], [0.558, 7.602, 22.6], [4.212, 2.42, 21.332], [9.906, 4.164, 24.168], [7.078, 6.731, 14.47], [5.77, 9.79, 18.597], [7.109, 4.387, 19.855], [8.718, 1.807, 20.918], [0.482, 4.401, 22.506], [3.398, 6.031, 24.539], [8.327, 3.979, 22.984], [0.515, 4.187, 20.39], [0.902, 2.49, 24.448], [8.772, 5.856, 24.629], [7.058, 9.435, 22.928], [4.229, 5.266, 19.811], [1.16, 2.45, 20.97], [5.765, 4.535, 22.447], [10.529, 8.422, 17.403], [5.866, 0.775, 22.692], [2.746, 9.695, 19.314], [4.542, 7.713, 24.049], [2.232, 2.486, 22.922], [5.556, 8.213, 20.204], [3.055, 7.74, 22.635], [1.943, 9.437, 23.005], [6.059, 2.056, 19.482], [4.594, 0.527, 24.302], [10.241, 0.519, 20.559], [0.858, 7.175, 18.838], [9.964, 7.506, 24.206], [0.712, 5.916, 24.51], [5.822, 7.546, 22.251], [3.132, 4.278, 22.694], [6.66, 9.716, 20.982], [6.119, 1.217, 25.31], [2.682, 6.159, 18.943], [7.2, 4.983, 17.078], [8.989, 2.436, 25.01], [7.268, 5.805, 23.112], [8.267, 5.856, 18.83], [8.378, 0.346, 23.58], [2.114, 3.893, 15.172], [4.661, 4.414, 24.203], [5.275, 3.898, 20.578], [9.881, 9.288, 19.09], [4.076, 9.544, 20.893], [1.712, 5.822, 20.795], [3.818, 2.491, 24.372], [1.481, 9.378, 20.896], [9.178, 6.332, 20.57], [3.806, -0.195, 16.477], [5.89, 6.243, 24.486], [3.072, 0.622, 22.78], [2.025, 5.941, 22.941], [5.119, 0.733, 20.738], [9.369, 9.469, 21.46], [6.35, 3.77, 24.99], [10.538, -0.086, 16.573], [5.21, 0.878, 17.574], [6.76, 7.104, 19.101], [10.355, 7.957, 20.607], [7.179, 2.284, 24.07], [4.166, 5.42, 14.21], [6.112, 3.771, 14.826], [3.881, 7.845, 15.162], [6.228, 0.154, 15.876], [3.793, 0.861, 19.062], [9.496, 1.444, 18.484], [6.371, 8.006, 16.628], [2.133, 10.083, 14.355], [1.723, 4.184, 18.642], [9.078, 4.001, 15.346], [1.228, 0.584, 18.953], [3.804, 7.818, 19.106], [2.075, 8.942, 17.53], [1.06, 7.914, 15.598], [2.462, 3.657, 16.919], [8.134, 1.677, 14.724], [9.487, 4.111, 19.042], [9.064, 7.015, 17.253], [10.895, 1.548, 14.256], [9.746, 6.4, 14.603], [7.284, 0.152, 14.387], [2.668, 9.061, 15.673], [7.138, 2.276, 17.204], [7.442, 3.603, 15.956]]}, "run_times": ["melt and quench of 2 cells with the learned potential PET-MAD, 64 runs (168 atoms): 2,217 to 6,016 s each on 4 vCPUs (AMD EPYC, Intel Xeon).", "r²SCAN relaxation, 128 runs (168 atoms): 144 to 1,282 s each on 16 vCPUs (AMD EPYC, Intel Xeon).", "HSE06 single point, 4 runs (168 atoms): 447 to 1,241 s each on 16 vCPUs (AMD EPYC, Intel Xeon)."]}